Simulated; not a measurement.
{"material": "amorphous Hf₆₂Y₂₀Mg₁₈ oxynitride with 30% N", "nominal_atomic_percent": {"Hf": 24.84, "Mg": 7.21, "N": 17.98, "O": 41.95, "Y": 8.01}, "how_its_cells_were_made": "The learned potential PET-MAD-S 1.6 cooled 6 melts of about 100 atoms (starting temperature 4500 K) at 98 to 99 K/ps, with its pressure corrected to DFT's, to 45% of their starting temperature, and then to 300 K in a few ps. VASP, in r²SCAN+rVV10 without spin, then relaxed each glass's atoms and volume at 0 K. Springs kept the hot anions from pairing. So fast a quench leaves more disorder than a real glass has, and the composition may really crystallise or unmix.", "cell": "Number 5 of 6. One cell's values scatter about the glass's.", "atoms_in_the_cell": {"Hf": 25, "Mg": 7, "N": 18, "O": 42, "Y": 8}, "structure": {"method": "A learned potential's quench, last relaxed in r²SCAN+rVV10 by our DFT code.", "cubic_cell_side_angstrom": 10.842, "positions_angstrom": {"Hf": [[9.73, 7.69, 10.08], [4.61, 0.45, 2.31], [7.58, 4.72, 9.62], [7.51, 3.44, 6.35], [4.92, 5.86, 4.42], [4.78, 4.3, 7.82], [4.27, 7.54, 8.2], [7.34, 6.58, 6.26], [1.6, 6.28, 9.2], [1.66, 3.69, 5.59], [2.13, 4.81, 2.84], [10.23, 1.04, 6.67], [6.8, 7.94, 9.75], [1.89, 0.86, 3.91], [7.33, 0.57, 4.6], [4.33, 10.46, 9.42], [10.14, 2.26, 3.05], [9.82, 2.17, 10.53], [10.15, 4.83, 7.74], [6.08, 2.05, 10.03], [7.96, 0.1, 8.5], [9.85, 6.04, 4.32], [2.78, 8.66, 3.98], [3.88, 8.01, 0.97], [4.68, 4.99, 0.28]], "Mg": [[2.03, 6.57, 6.04], [9.71, 5.19, 1.0], [9.8, 8.42, 7.34], [5.44, 8.69, 5.81], [2.97, 2.31, 0.54], [2.04, 9.69, 7.18], [4.63, 3.17, 4.77]], "N": [[10.55, 6.83, 8.39], [6.41, 3.82, 0.31], [0.34, 5.18, 5.83], [8.45, 8.99, 8.95], [5.89, 0.46, 8.5], [4.76, 8.54, 9.96], [3.07, 4.87, 4.65], [1.22, 2.98, 3.7], [6.24, 7.71, 7.5], [8.31, 0.33, 6.42], [4.18, 9.34, 2.56], [8.13, 6.57, 10.62], [6.57, 3.27, 8.28], [4.55, 0.9, 0.22], [5.78, 4.98, 6.05], [9.48, 4.02, 9.72], [7.93, 1.19, 10.38], [10.17, 0.93, 1.57]], "O": [[6.43, 7.3, 4.47], [1.2, 9.79, 3.02], [8.4, 2.37, 4.05], [0.25, 5.5, 2.68], [8.36, 4.97, 5.16], [1.18, 1.92, 10.51], [9.45, 3.02, 6.83], [3.21, 4.04, 1.38], [3.2, 6.34, 10.48], [2.72, 6.92, 2.54], [2.11, 8.78, 0.44], [8.13, 5.34, 7.68], [1.26, 1.93, 6.54], [1.17, 4.43, 8.5], [3.85, 1.48, 4.13], [0.09, 9.87, 6.69], [6.16, 2.15, 5.53], [6.99, 8.9, 0.75], [2.16, 7.89, 8.0], [8.29, 10.02, 3.5], [3.82, 7.53, 5.31], [10.19, 9.11, 0.62], [9.59, 7.72, 3.07], [3.64, 2.95, 6.75], [2.62, 10.29, 5.26], [0.33, 6.42, 0.13], [6.53, 1.09, 2.53], [8.37, 5.5, 2.61], [2.71, 0.32, 8.42], [10.69, 0.78, 4.53], [1.04, 7.68, 4.62], [3.93, 3.39, 9.62], [5.32, 6.52, 1.47], [2.55, 0.99, 2.0], [5.69, 10.38, 5.0], [9.4, 3.35, 1.51], [5.56, 5.82, 9.31], [9.11, 7.56, 5.71], [3.28, 5.75, 7.67], [5.44, 4.3, 3.32], [10.01, 1.0, 8.7], [4.16, 9.41, 7.31]], "Y": [[10.19, 9.37, 4.48], [8.25, 10.57, 1.33], [1.05, 10.67, 0.74], [2.09, 2.39, 8.56], [0.64, 7.69, 1.91], [4.48, 0.68, 6.38], [7.26, 3.57, 2.44], [7.39, 7.41, 2.34]]}}, "density": {"method": "The volume that VASP's r²SCAN+rVV10 gave after the learned potential's quench.", "known_error": "It was 4% from the measured density (root mean square) in 45 oxide glasses and dense films.", "g_per_cm3": 8.17}, "thermal_conductivity": {"method": "Calculated by the harmonic theory of Allen and Feldman, in r²SCAN+rVV10 without spin, by our plane-wave PAW DFT code. That relaxed the cell's atoms again at its volume, to 0.003 eV/Å, and found its force constants by perturbation theory, at 500 eV and Γ. They were interpolated to 4×4×4 wavevectors, with the long-ranged forces of the Born charges. A mode's diffusivity sums its couplings to the others by the heat flux, and we gave that sum's delta function a Gaussian's standard deviation of 1.1 meV, which is four spacings of the lower half of the modes. The modes have Bose–Einstein statistics, and the structure is frozen at every temperature. Anharmonicity, the long free paths of sound waves, any electrons' heat and a film's interfaces are left out.", "known_error": "It usually reads low, and it failed its check on films. For about 55 bulk oxide glasses at room temperature, it gave a median 0.8 of the measured value, and 0.65 to 1.1 for eight in ten. About a quarter of those were measured as diffusivities, which we multiplied by our own heat capacities. For 19 oxide and nitride films the median was 0.8 too, but that range was 0.5 to 1.6, and it predicted the changes between one laboratory's films no better than assuming none. In–Zn and In–Ga–Zn oxides read 0.45 to 0.75, and no oxide of Hf or Zr could be checked. Other temperatures are nearly unchecked, and the cold values can be much lower still, as Si₃N₄'s was at 100 K.", "at_300_k_w_per_m_k": 0.792, "along_x_y_and_z_at_300_k_w_per_m_k": [0.815, 0.792, 0.768], "by_temperature_w_per_m_k": {"100 K": 0.391, "150 K": 0.54, "200 K": 0.653, "250 K": 0.734, "300 K": 0.792, "400 K": 0.864, "500 K": 0.903, "600 K": 0.927}}, "dielectric_response": {"method": "Perturbation theory in r²SCAN+rVV10 by our DFT code, on a shifted 2×2×2 mesh, with the ions' part from the harmonic modes at Γ. One soft mode can dominate that part in a cell.", "known_error": "These weren't themselves checked against measurements. In 356 oxide cells both constants were a median 2% above those of a method in VASP, whose static constant erred by about 25% against measured oxides. That one was 1.6 to 1.8 times too high for five of nine films with much La or Zr, and only 0.4 to 0.6 of the four highest measured constants, those of Nb₂O₅, SrTa₂O₆, LaLuO₃ and a bismuth borate.", "electronic_dielectric_constant": 4.96, "static_dielectric_constant": 21.7, "mean_born_charges_e": {"Hf": 4.71, "Mg": 2.14, "N": -3.13, "O": -2.58, "Y": 3.98}}, "run_times": ["r²SCAN+rVV10 relaxation, perturbation theory with a field and Allen–Feldman sums in our DFT code (100 atoms): 789 s on 16 vCPUs (AMD EPYC)."]}